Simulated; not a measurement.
{"formula": "Ba4Ga4SnSe12", "space_group": "P-42_1c", "property": "surface energy and band edges", "of": {"face": "(1 0 0)", "termination": "Se, with Ga at 0.52 Å and BaSe at 1.35 Å beneath it as cut"}, "method": {"name": "r²SCAN+rVV10 on a slab, with HSE06 for the band edges that are marked so", "program": "dft", "known_error": "In our tests on ten faces, ionisation energies were on average 0.4 eV off in HSE06 and 0.8 in r²SCAN, and up to 1.1 and 1.7 too low (MgO), and seven faces' affinities 0.3 and 0.4 eV off on average, and up to 0.9 and 1.2; the surface energy is untested."}, "notes": ["The band edges are the crystal's own, and leave out the face's states in the gap.", "The cut isn't flat, but goes round some atoms.", "The cut breaks 9.0 Ba–Se (3.38 to 3.66 Å) and 2.3 Ga–Se (2.43 Å) bonds per nm², besides 4.5 Ba–Se (4.19 Å) contacts, for the two new faces together.", "The slab is bare and stoichiometric. A learned potential (PET-OMat) chose its cut and starting positions, from which r²SCAN+rVV10 relaxed it, with its middle held. A reconstruction may have been missed.", "The remaining notes are on the crystal's structure and ground state.", "The gap in r²SCAN+rVV10 is typically 20 to 30% too narrow, by our tests.", "With spin–orbit coupling a gap in r²SCAN+rVV10 is usually too narrow, so it needn't be nearer the real one than the gap without."], "caution": "The crystal's structure or ground state is in some doubt; see the notes after the results.", "values": {"surface_energy_J_per_m2": 0.6, "ionisation_energy_eV": 5.4, "electron_affinity_eV": 3.47, "ionisation_energy_hse06_eV": 5.67, "electron_affinity_hse06_eV": 3.24, "gap_at_face_eV": 1.73, "filled_surface_states_above_valence_top_eV": 0.2, "tensile_surface_stress_averaged_over_directions_N_per_m": 0.3, "outer_atoms_move_out_from_slab_middle_A": {"Se": 0.0}}, "structure": {"cell": {"a": 13.663, "c": 6.487}, "sites": [["Ba", "8e", 0.0207, 0.3062, 0.4534], ["Ga", "8e", 0.1431, 0.7556, 0.9477], ["Sn", "2a", 0, 0, 0], ["Se", "8e", 0.0138, 0.6417, 0.9559], ["Se", "8e", 0.0919, 0.8947, 0.7422], ["Se", "8e", 0.1961, 0.794, 0.2924]], "relaxed_in": "r²SCAN+rVV10", "starting_structure": "a measured one from the Crystallography Open Database", "slab": {"atoms": 84, "thickness_A": 27.3, "surface_cell": {"a": 6.49, "b": 13.66, "gamma": 90.0}}}, "ground_state": {"method": "r²SCAN+rVV10", "program": "dft", "energy_above_hull_meV_per_atom": 0, "magnetic_order": "none"}, "notes_on_the_results": {"notes": ["The values leave out spin–orbit coupling, which takes the crystal's gap from 1.93 to 1.80 eV, and can move both band edges.", "The remaining notes are on the crystal's structure and ground state.", "The ground state's band edges weren't searched for again with spin–orbit coupling, so its gap with that may be too wide."]}, "run_times": {"this_property": ["The learned potential PET-OMat, first guess at the structure, which DFT may not use (42 atoms): 14 s on 4 vCPUs (AMD EPYC).", "The learned potential PET-OMat, screening and relaxations of candidate slabs, 4 runs: from 2.3 min (at most 128 atoms, 1 face) to 11 min (at most 128 atoms, 10 faces) on 16 vCPUs (AMD EPYC), summing to 22 min.", "r²SCAN+rVV10 relaxation in a fixed cell, 6 runs (cell with vacuum): from 66 s (42 atoms, 6 k-points, 7 steps) to 2.9 min (84 atoms, 6 k-points, 9 steps) on 16 vCPUs (AMD EPYC), summing to 11 min.", "r²SCAN+rVV10 single point, 11 runs: from 20 s (42 atoms, 16 k-points) to 3.3 min (126 atoms, 8 k-points, cell with vacuum) on 16 vCPUs, summing to 12 min.", "r²SCAN+rVV10 single point (42 atoms, 2 k-points, cell with vacuum): 42 s on 4 vCPUs (AMD EPYC).", "r²SCAN+rVV10 single point with band energies, 4 runs: from 21 s (42 atoms, 8 k-points, bands at 1 k-point) to 8.7 min (126 atoms, 8 k-points, bands at 10 k-points, cell with vacuum) on 16 vCPUs (AMD EPYC), summing to 20 min.", "HSE06 single point with band energies (42 atoms, 4 k-points, bands at 2 k-points): 77 s on 32 vCPUs (Intel Xeon).", "HSE06 single point, 3 runs (cell with vacuum): from 53 s (42 atoms, 2 k-points) to 4.1 min (84 atoms, 2 k-points) on 16 vCPUs (AMD EPYC), summing to 6.8 min.", "Together these used 20 vCPU-hours.", "These runs were for 3 cuts of its faces together."]}}